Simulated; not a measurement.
{"formula": "Y3BiO6", "space_group": "R-3", "property": "electronic permittivity and Born charges", "method": {"name": "HSE06 perturbation theory, with the ions held, on the structure from r²SCAN", "program": "dft", "known_error": "In our tests of HSE06 on 19 crystals without moments, the electronic permittivity was typically 2% from the measured one, and at worst 35% too low."}, "notes": ["The indices and the reflectance, at normal incidence, hold well below the gap and above the vibrations, and the polarisability is by Clausius and Mossotti's relation. A single permittivity is a mean over directions, and the single index and the reflectance follow from the mean electronic permittivity. The principal indices are listed lowest first, and the birefringence is their spread.", "Tensors have x along a and y in the plane of a and b, and a Born tensor is that of the atom at its site's listed position, with a row for each direction of the field. An element's sites are numbered in the structure's order.", "The structure's stability wasn't tested in HSE06.", "The values leave out spin–orbit coupling.", "The remaining notes are on the crystal's structure and ground state.", "With spin–orbit coupling a gap in r²SCAN is usually too narrow, so it needn't be nearer the real one than the gap without."], "structure": {"cell": {"a": 9.685, "c": 11.482}, "sites": [["Y", "18f", 0.0384, 0.2647, 0.2102], ["Bi", "3a", 0, 0, 0], ["Bi", "3b", 0, 0, 0.5], ["O", "18f", 0.023, 0.2253, 0.4017], ["O", "18f", 0.028, 0.1892, 0.8623]], "relaxed_in": "r²SCAN", "starting_structure": "a calculated one from the Alexandria database"}, "values": {"electronic_permittivity": 4.12, "refractive_index": 2.03, "principal_refractive_indices": [2.016, 2.035, 2.035], "birefringence": 0.019, "reflectance_below_the_gap": 0.115, "electronic_polarisability_Å3_per_formula_unit": 18.9, "electronic_permittivity_tensor": [[4.14, 0, 0], [0, 4.14, 0], [0, 0, 4.06]], "born_charges_e": [{"site": "Y", "mean": 3.69, "tensor": [[3.85, 0, 0.14], [0.09, 3.65, -0.2], [-0.18, 0.14, 3.56]]}, {"site": "Bi1", "mean": 4.39, "tensor": [[3.62, 0.03, 0], [-0.03, 3.62, 0], [0, 0, 5.91]]}, {"site": "Bi2", "mean": 4.41, "tensor": [[5.05, 0.13, 0], [-0.13, 5.05, 0], [0, 0, 3.13]]}, {"site": "O1", "mean": -2.59, "tensor": [[-2.07, 0.23, -0.14], [0.25, -2.74, 0.61], [-0.03, 0.56, -2.95]]}, {"site": "O2", "mean": -2.56, "tensor": [[-2.51, 0.27, -0.4], [0.2, -3.07, 0.69], [-0.2, 0.65, -2.11]]}]}, "ground_state": {"method": "r²SCAN", "program": "dft", "energy_above_hull_meV_per_atom": 90, "magnetic_order": "none"}, "notes_on_the_results": {"notes": ["The remaining notes are on the crystal's structure and ground state.", "Without spin–orbit coupling, a wide gap in r²SCAN of an oxide of Bi is typically within about 10% of the measured edge of absorption."]}, "run_times": {"this_property": ["HSE06 single point (20 atoms, 3×3×3 k-mesh): 22 s on 16 vCPUs (AMD EPYC).", "HSE06 DFPT permittivity and Born charges with their ground state (20 atoms, 3×3×3 k-mesh): 6.0 min on 32 vCPUs (AMD EPYC).", "Together these used 3.3 vCPU-hours."]}}